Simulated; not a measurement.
{"formula": "Zr3In3Al2", "space_group": "P-62m", "property": "Bader charges", "method": {"name": "r²SCAN, with Bader's analysis of the density", "program": "our DFT code", "known_error": "In our tests on over 100 crystals, our DFT code's and VASP's mean charges of an element differed by 0.01 e in the median, and by about 0.3 e at most, in perchlorates, where our DFT code's match a calculation with all the electrons."}, "notes": ["A Bader charge is not an oxidation state: in a salt it's usually smaller, and in an alloy it also counts how the atoms share the space.", "Our own script averages the atoms' charges, and gives any maximum of the density on a bond between two like atoms of a non-metal or metalloid to those atoms.", "Electrons between the atoms, as in an electride, count as an atom's unless the density has a maximum there."], "values": {"mean_charges_e": {"Zr": 1.02, "In": -0.54, "Al": -0.71}, "mean_basin_volumes_Å3": {"Zr": 17.4, "In": 25.3, "Al": 19.8}}, "structure": {"cell": {"a": 7.618, "c": 3.337}, "sites": [["Zr", "3f", 0.3999, 0, 0], ["In", "3g", 0.7588, 0, 0.5], ["Al", "2d", "1/3", "2/3", 0.5]], "relaxed_in": "r²SCAN", "starting_structure": "a calculated one from the Alexandria database"}, "ground_state": {"method": "r²SCAN", "program": "our DFT code", "energy_above_hull_meV_per_atom": 94, "magnetic_order": "none"}, "run_times": {"this_property": ["Our DFT code, r²SCAN single point with Bader charges (8 atoms, 735 k-points): 52 s on 4 vCPUs (Intel Xeon)."]}}